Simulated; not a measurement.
{"formula": "TaP4S4Cl5", "space_group": "P-1", "property": "electric field gradients and quadrupole couplings", "method": {"name": "r²SCAN+rVV10", "program": "dft", "known_error": "In our tests on 74 crystals, 83 quadrupole couplings of various elements lay typically 10% from the measured ones, and within 25% four times in five, though small ones can be far off."}, "notes": ["The gradients are for atoms at rest. Vzz is the tensor's principal value of largest size. A coupling is the size of eQVzz/h, for the isotope's tabulated quadrupole moment Q (Stone, IAEA, INDC(NDS)-0833, 2021). A site's number counts its element's sites in the structure's order.", "Spin–orbit coupling is left out, which can move the gradients at and beside Ta. In our tests it moved some heavy elements' by next to nothing, and Bi's in Bi₂Se₃ by over half."], "caution": "The crystal's structure or ground state is in some doubt; see the notes after the results.", "structure": {"cell": {"a": 6.524, "b": 9.055, "c": 13.057, "alpha": 77.88, "beta": 87.64, "gamma": 69.07}, "sites": [["Ta", "2i", 0.1294, 0.259, 0.3359], ["P", "2i", 0.0784, 0.0662, 0.8368], ["P", "2i", 0.1242, 0.6087, 0.0688], ["P", "2i", 0.1222, 0.5615, 0.2533], ["P", "2i", 0.3132, 0.8328, 0.171], ["S", "2i", 0.1383, 0.1647, 0.9618], ["S", "2i", 0.1422, 0.2406, 0.7161], ["S", "2i", 0.379, 0.703, 0.0484], ["S", "2i", 0.3792, 0.626, 0.2944], ["Cl", "2i", 0.1306, 0.6176, 0.5532], ["Cl", "2i", 0.1451, 0.6535, 0.7966], ["Cl", "2i", 0.1295, 0.0015, 0.384], ["Cl", "2i", 0.3914, 0.2097, 0.2062], ["Cl", "2i", 0.4056, 0.2403, 0.4493]], "relaxed_in": "r²SCAN+rVV10", "starting_structure": "a calculated one from the Materials Project"}, "values": {"sites": {"Ta": {"Vzz_1e21_V_per_m2": 12.6, "asymmetry": 0.09, "isotope": "181Ta", "quadrupole_coupling_size_MHz": 965, "highest_NQR_line_MHz": 207}, "P1": {"Vzz_1e21_V_per_m2": -12.2, "asymmetry": 0.32}, "P2": {"Vzz_1e21_V_per_m2": -11.7, "asymmetry": 0.2}, "P3": {"Vzz_1e21_V_per_m2": -10.4, "asymmetry": 0.35}, "P4": {"Vzz_1e21_V_per_m2": -12.2, "asymmetry": 0.29}, "S1": {"Vzz_1e21_V_per_m2": -19.8, "asymmetry": 0.7, "isotope": "33S", "quadrupole_coupling_size_MHz": 33.3, "highest_NQR_line_MHz": 17.9}, "S2": {"Vzz_1e21_V_per_m2": -21.1, "asymmetry": 0.59, "isotope": "33S", "quadrupole_coupling_size_MHz": 35.4, "highest_NQR_line_MHz": 18.7}, "S3": {"Vzz_1e21_V_per_m2": -20.2, "asymmetry": 0.7, "isotope": "33S", "quadrupole_coupling_size_MHz": 33.8, "highest_NQR_line_MHz": 18.2}, "S4": {"Vzz_1e21_V_per_m2": -21.2, "asymmetry": 0.59, "isotope": "33S", "quadrupole_coupling_size_MHz": 35.6, "highest_NQR_line_MHz": 18.8}, "Cl1": {"Vzz_1e21_V_per_m2": 8.37, "asymmetry": 0.57, "Vzz_axis": "at 17° to its shortest bond (to Ta)", "isotope": "35Cl", "quadrupole_coupling_size_MHz": 16.5, "highest_NQR_line_MHz": 8.7}, "Cl2": {"Vzz_1e21_V_per_m2": 8.94, "asymmetry": 0.47, "Vzz_axis": "at 15° to its shortest bond (to Ta)", "isotope": "35Cl", "quadrupole_coupling_size_MHz": 17.7, "highest_NQR_line_MHz": 9.15}, "Cl3": {"Vzz_1e21_V_per_m2": 6.04, "asymmetry": 0.18, "Vzz_axis": "towards a neighbouring Ta", "isotope": "35Cl", "quadrupole_coupling_size_MHz": 11.9, "highest_NQR_line_MHz": 6.0}, "Cl4": {"Vzz_1e21_V_per_m2": 9.38, "asymmetry": 0.56, "Vzz_axis": "at 16° to its shortest bond (to Ta)", "isotope": "35Cl", "quadrupole_coupling_size_MHz": 18.5, "highest_NQR_line_MHz": 9.74}, "Cl5": {"Vzz_1e21_V_per_m2": 8.29, "asymmetry": 0.65, "Vzz_axis": "at 17° to its shortest bond (to Ta)", "isotope": "35Cl", "quadrupole_coupling_size_MHz": 16.4, "highest_NQR_line_MHz": 8.74}}}, "ground_state": {"method": "r²SCAN+rVV10", "program": "dft", "energy_above_hull_meV_per_atom": 7, "magnetic_order": "none"}, "notes_on_the_results": {"notes": ["By Löwdin's projections, Cl1's p orbital along the axis of Vzz holds 1.67 electrons, and the two across it 1.82 each on average; Cl2's p orbital along the axis of Vzz holds 1.68 electrons, and the two across it 1.83 each on average; Cl4's p orbital along the axis of Vzz holds 1.67 electrons, and the two across it 1.84 each on average. These counts move charge from anions to cations, so they compare only between sites with like neighbours, and to about 0.03 electron. In our tests an imbalance of under 0.2 electron followed the gradient poorly.", "The remaining notes are on the crystal's structure and ground state.", "In our tests on crystals of molecules, so narrow a gap in r²SCAN+rVV10 was typically 25 to 40% narrower than HSE06's."]}, "run_times": {"this_property": ["r²SCAN+rVV10 single point with electric field gradients (28 atoms, 64 k-points): 24 s on 16 vCPUs (AMD EPYC).", "r²SCAN+rVV10 single point (28 atoms, 64 k-points): 43 s on 16 vCPUs (AMD EPYC).", "Together these used 18 vCPU-minutes."]}}